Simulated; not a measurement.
{"material": "amorphous Hf₇₆Al₁₈La₆ oxynitride with 24% N", "nominal_atomic_percent": {"Al": 6.72, "Hf": 28.37, "La": 2.24, "N": 15.04, "O": 47.63}, "how_its_cells_were_made": "The learned potential PET-MAD-S 1.6 cooled 6 melts of about 100 atoms (starting temperature 4400 to 4500 K) at 96 to 99 K/ps, with its pressure corrected to DFT's, to 45% of their starting temperature, and then to 300 K in a few ps. VASP, in r²SCAN+rVV10 without spin, then relaxed each glass's atoms and volume at 0 K. Springs kept the hot anions from pairing. So fast a quench leaves more disorder than a real glass has, and the composition may really crystallise or unmix.", "cell": "Number 5 of 6. One cell's values scatter about the glass's.", "atoms_in_the_cell": {"Al": 7, "Hf": 28, "La": 2, "N": 15, "O": 47}, "structure": {"method": "A learned potential's quench, last relaxed in r²SCAN+rVV10 by our DFT code.", "cubic_cell_side_angstrom": 10.756, "positions_angstrom": {"Al": [[7.96, 7.02, 2.26], [8.83, 3.86, 3.16], [2.22, 10.36, 8.21], [6.12, 1.88, 4.68], [5.08, 4.83, 8.78], [5.35, 1.9, 7.85], [7.84, 0.79, 7.81]], "Hf": [[2.78, 1.81, 10.32], [8.38, 9.54, 4.58], [10.2, 7.78, 10.48], [5.65, 9.74, 6.5], [7.59, 7.01, 7.79], [0.72, 2.56, 2.03], [10.19, 3.79, 7.75], [3.12, 8.98, 0.38], [8.23, 0.7, 2.25], [9.82, 9.4, 7.35], [0.51, 10.02, 1.91], [1.9, 5.26, 10.1], [2.08, 6.78, 3.35], [5.3, 8.94, 2.92], [9.06, 4.48, 10.62], [2.15, 5.88, 7.07], [2.17, 2.42, 7.24], [7.37, 4.1, 6.53], [3.57, 0.66, 2.39], [4.4, 6.03, 1.35], [3.91, 3.84, 4.03], [4.4, 7.59, 8.46], [0.64, 3.98, 4.87], [9.38, 1.72, 5.39], [9.28, 6.24, 4.89], [6.17, 5.7, 4.18], [6.17, 2.89, 1.09], [10.35, 1.02, 9.99]], "La": [[6.5, 9.74, 10.46], [2.0, 9.6, 5.25]], "N": [[8.01, 5.48, 3.23], [2.14, 0.19, 0.75], [4.02, 5.84, 3.78], [0.37, 2.48, 6.34], [4.7, 10.05, 1.3], [9.1, 4.05, 5.18], [7.67, 0.88, 4.28], [7.23, 6.15, 5.91], [6.26, 8.61, 8.09], [9.75, 2.91, 9.61], [8.38, 2.32, 7.05], [1.54, 4.12, 8.35], [2.25, 6.84, 8.86], [1.34, 1.07, 8.95], [5.94, 3.77, 4.98]], "O": [[0.99, 9.26, 7.59], [0.17, 5.4, 6.39], [9.22, 7.98, 8.74], [8.6, 7.08, 0.66], [0.29, 5.73, 3.76], [2.07, 7.13, 5.37], [4.62, 7.62, 10.57], [9.88, 3.97, 1.63], [3.98, 10.09, 3.94], [3.84, 2.2, 8.62], [9.89, 9.76, 0.25], [2.67, 3.89, 5.77], [10.14, 1.23, 1.29], [1.24, 8.65, 3.24], [1.17, 8.34, 0.67], [10.23, 2.6, 3.65], [9.66, 10.28, 3.11], [5.49, 1.15, 6.23], [9.15, 7.98, 6.1], [5.95, 3.53, 7.98], [3.6, 7.86, 2.2], [6.15, 6.19, 8.89], [7.11, 1.07, 0.58], [6.3, 0.68, 8.65], [2.41, 5.78, 1.37], [3.97, 8.71, 6.73], [8.59, 5.1, 8.14], [1.64, 3.2, 0.36], [4.08, 4.83, 10.26], [2.01, 3.54, 3.29], [4.31, 1.99, 0.88], [3.47, 9.58, 9.21], [7.21, 9.63, 2.3], [10.65, 5.77, 10.28], [7.08, 4.17, 10.73], [4.75, 1.93, 3.52], [7.82, 10.21, 6.62], [5.19, 4.31, 2.2], [1.56, 0.8, 3.11], [6.14, 7.08, 2.34], [10.12, 10.51, 5.63], [2.76, 0.5, 6.76], [7.62, 2.73, 2.47], [4.17, 5.71, 7.47], [6.35, 8.9, 4.8], [9.14, 0.05, 8.71], [8.85, 7.82, 3.56]]}}, "density": {"method": "The volume that VASP's r²SCAN+rVV10 gave after the learned potential's quench.", "known_error": "It was 4% from the measured density (root mean square) in 45 oxide glasses and dense films.", "g_per_cm3": 8.57}, "thermal_conductivity": {"method": "Calculated by the harmonic theory of Allen and Feldman, in r²SCAN+rVV10 without spin, by our plane-wave PAW DFT code. That relaxed the cell's atoms again at its volume, to 0.003 eV/Å, and found its force constants by perturbation theory, at 500 eV and Γ. They were interpolated to 4×4×4 wavevectors, with the long-ranged forces of the Born charges. A mode's diffusivity sums its couplings to the others by the heat flux, and we gave that sum's delta function a Gaussian's standard deviation of 1.2 meV, which is four spacings of the lower half of the modes. The modes have Bose–Einstein statistics, and the structure is frozen at every temperature. Anharmonicity, the long free paths of sound waves, any electrons' heat and a film's interfaces are left out.", "known_error": "It usually reads low, and it failed its check on films. For about 55 bulk oxide glasses at room temperature, it gave a median 0.8 of the measured value, and 0.65 to 1.1 for eight in ten. About a quarter of those were measured as diffusivities, which we multiplied by our own heat capacities. For 19 oxide and nitride films the median was 0.8 too, but that range was 0.5 to 1.6, and it predicted the changes between one laboratory's films no better than assuming none. In–Zn and In–Ga–Zn oxides read 0.45 to 0.75, and no oxide of Hf or Zr could be checked. Other temperatures are nearly unchecked, and the cold values can be much lower still, as Si₃N₄'s was at 100 K.", "at_300_k_w_per_m_k": 0.764, "along_x_y_and_z_at_300_k_w_per_m_k": [0.741, 0.782, 0.768], "by_temperature_w_per_m_k": {"100 K": 0.375, "150 K": 0.514, "200 K": 0.623, "250 K": 0.704, "300 K": 0.764, "400 K": 0.84, "500 K": 0.883, "600 K": 0.909}}, "dielectric_response": {"method": "Perturbation theory in r²SCAN+rVV10 by our DFT code, on a shifted 2×2×2 mesh, with the ions' part from the harmonic modes at Γ. One soft mode can dominate that part in a cell.", "known_error": "These weren't themselves checked against measurements. In 356 oxide cells both constants were a median 2% above those of a method in VASP, whose static constant erred by about 25% against measured oxides. That one was 1.6 to 1.8 times too high for five of nine films with much La or Zr, and only 0.4 to 0.6 of the four highest measured constants, those of Nb₂O₅, SrTa₂O₆, LaLuO₃ and a bismuth borate.", "electronic_dielectric_constant": 4.8, "static_dielectric_constant": 20.5, "mean_born_charges_e": {"Al": 2.94, "Hf": 4.77, "La": 4.43, "N": -3.03, "O": -2.5}}, "run_times": ["r²SCAN+rVV10 relaxation, perturbation theory with a field and Allen–Feldman sums in our DFT code (99 atoms): 832 s on 16 vCPUs (AMD EPYC)."]}